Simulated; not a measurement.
{"formula": "LuZn3N3", "space_group": "P6_3/mmc", "property": "refractive index and optical absorption", "method": {"name": "r²SCAN by independent particles, moved to HSE06's gap, without excitons, local fields, phonons or spin–orbit coupling", "program": "dft", "known_error": "In our tests on 54 crystals with direct gaps over 1.2 eV, it missed the refractive index measured below the gap by 3% on average, while Abbe numbers were about a quarter too high, and absorption near the edge was often only half the measured."}, "notes": ["The onsets share the error of HSE06's gap. In our tests on 150 semiconductors to which it gave 1 to 4 eV, HSE06 missed the measured gap by 0.3 eV on average, and was up to about 1 eV too narrow in ionic ones."], "caution": "Some of these results are doubtful; see the notes after them.", "structure": {"cell": {"a": 3.362, "c": 17.112}, "sites": [["Lu", "2a", 0, 0, 0], ["Zn", "2c", "1/3", "2/3", 0.25], ["Zn", "4f", "1/3", "2/3", 0.6317], ["N", "2d", "1/3", "2/3", 0.75], ["N", "4f", "1/3", "2/3", 0.0778]], "relaxed_in": "r²SCAN", "starting_structure": "a calculated one, made by putting other elements into a structure from the Materials Project or the Crystallography Open Database and relaxing it with the learned potential PET-OMat"}, "values": {"refractive_index_at_long_wavelengths": 2.56, "electronic_permittivity": 6.57, "refractive_index_at_589_nm": 2.72, "refractive_index_at_589_nm_by_polarisation": {"across c": 2.72, "along c": 2.73}, "birefringence_at_long_wavelengths": 0.018, "birefringence_at_589_nm": 0.009, "abbe_number": null, "onset_of_direct_absorption_at_1_per_μm_eV": 1.72, "onset_above_band_gap_eV": 0.02, "onset_of_direct_absorption_at_10_per_μm_eV": 3.19, "direct_absorption_at_589_nm_per_μm": 3.3, "efficiency_of_an_ideal_solar_cell_0.5_μm_thick_by_direct_absorption_percent": 27.1}, "ground_state": {"method": "r²SCAN", "program": "dft", "energy_above_hull_meV_per_atom": 0, "magnetic_order": "none"}, "notes_on_the_results": {"notes": ["Every transition is moved up by 0.93 eV, which makes the least direct gap 1.70 eV, as in HSE06. That is also its band gap.", "The transition across r²SCAN's least direct gap, at Γ, is allowed: its Kane energy 2|p|²/m is 3.08 eV, as a mean over polarisations (4.6 across c and 0.00 along c). That is summed over the 2 transitions within about 0.03 eV of the lowest.", "Some polarisation reaches 1 per μm at 1.71 eV, and at 2.52 eV all of them do, a spread of 0.81 eV. By axis, it is first reached at 1.71 eV across c and 2.52 eV along c.", "Up to 9 eV, the mean ε₂, smoothed by 0.1 eV, has peaks of 7.7 at 5.5 eV, 7.2 at 6.2 eV and 8.3 at 7.2 eV.", "Light of 589 nm lies above the direct gap, so the index there is the real part of a complex one, which we haven't tested and which can change fast with the wavelength. The mean index rises by 0.0293 from 656 to 486 nm, for an Abbe number of 58.9, which doesn't count, since the crystal absorbs at or near those wavelengths.", "Sunlight (AM1.5G) offers 22.5 mA/cm² above the band gap of 1.70 eV, of which a film 500 nm thick on a mirror, with no reflection at its front, absorbs 21.0. With only the radiative loss of a perfect absorber with that gap, a film's efficiency would be 27.1%. That is as uncertain as the absorption near the edge.", "The shift exceeds the gap that it corrects, so the strength of the absorption near the edge is uncertain.", "The remaining notes are on the crystal's structure and ground state.", "At its size, the gap in r²SCAN is typically 20 to 40% too narrow, by our tests, and can be under half the real one."]}, "run_times": {"this_property": ["HSE06 single point (14 atoms, 128 k-points): 17 s on 16 vCPUs (Intel Xeon).", "r²SCAN single point with independent-particle optics (14 atoms, 242 k-points, 125 bands, k·p interpolation between the k-points): 74 s on 4 vCPUs (Intel Xeon).", "r²SCAN single point with independent-particle optics (14 atoms, 242 k-points, 1 k-point for the optics, 28 empty bands): 45 s on 4 vCPUs (Intel Xeon).", "Together these used 12 vCPU-minutes."]}}